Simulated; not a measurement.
{"series": "Loss of an alkene from NHtBu in Ti(NHtBu)Z3, in the gas", "what_changes": "the ligand Z, which stays", "about": "These values are gathered from the members' own records, and the series may have further members that aren't given here. A pair of members is compared in the methods that have both. The methods disagree on it if two put it in opposite orders, each by more than any stated margin, and it's otherwise too close to tell if one is within that margin. Signs are counted likewise. A percentage is null where the mean size is within the margin. Agreement between methods doesn't show that they're right.", "quantities": [{"quantity": "the reaction's enthalpy at 298 K, in kJ/mol", "methods_and_checks": ["Single points, in Gaussian bases, on PBE0-D3(BJ) structures, with shared vibrational and spin–orbit terms. CCSD(T) is in a triple-zeta basis, with MP2's correction to quadruple zeta. A member may never have been made. The check that follows covers only the members that are marked as within it. On 16 measured enthalpies of reductive elimination (of H2, CH4, SiH4 or a halogen, mostly from groups 13 and 14), ωB97M-V is off by a mean of 11 kJ/mol (3.7%), and passes the marks that were set beforehand."], "members": [{"member": "TiCl3(NHtBu) (Z = Cl)", "ωB97M-V": 81.2, "PBE0-D3(BJ)": 89.8, "r²SCAN-D4": 82.1, "ωB97M(2)": 91.0, "CCSD(T)": 89.9}, {"member": "Ti(NHtBu)4 (Z = NHtBu, tert-butylamido)", "ωB97M-V": 67.5, "PBE0-D3(BJ)": 73.4, "r²SCAN-D4": 64.9, "ωB97M(2)": 71.2}, {"member": "Ti(NHtBu)(NMe2)3 (Z = NMe2, dimethylamido)", "ωB97M-V": 69.4, "PBE0-D3(BJ)": 76.4, "r²SCAN-D4": 69.2, "ωB97M(2)": 74.7, "CCSD(T)": 73.9}, {"member": "Ti(NHtBu)(OMe)3 (Z = OMe, methoxo)", "ωB97M-V": 70.9, "PBE0-D3(BJ)": 78.5, "r²SCAN-D4": 72.3, "ωB97M(2)": 77.4, "CCSD(T)": 77.4}], "agreement": {"margin": 4.0, "all methods": {"on_each_member's_sign": {"agree": 4, "disagree": 0}, "on_each_pair's_order": {"agree": 3, "disagree": 0, "too_close_to_tell": 3}}, "PBE0-D3(BJ) against ωB97M-V": {"on_each_member's_sign": {"agree": 4, "disagree": 0}, "on_each_pair's_order": {"agree": 3, "disagree": 0, "too_close_to_tell": 3}, "mean_difference": 7.27, "mean_absolute_difference_as_percent_of_the_mean_size": 10.1, "mean_absolute_difference_in_changes_between_members_as_percent_of_their_mean_size": 20.4}, "r²SCAN-D4 against ωB97M-V": {"on_each_member's_sign": {"agree": 4, "disagree": 0}, "on_each_pair's_order": {"agree": 3, "disagree": 0, "too_close_to_tell": 3}, "mean_difference": -0.125, "mean_absolute_difference_as_percent_of_the_mean_size": 1.8, "mean_absolute_difference_in_changes_between_members_as_percent_of_their_mean_size": 30.8}, "ωB97M(2) against ωB97M-V": {"on_each_member's_sign": {"agree": 4, "disagree": 0}, "on_each_pair's_order": {"agree": 3, "disagree": 0, "too_close_to_tell": 3}, "mean_difference": 6.32, "mean_absolute_difference_as_percent_of_the_mean_size": 8.8, "mean_absolute_difference_in_changes_between_members_as_percent_of_their_mean_size": 45.8}, "CCSD(T) against ωB97M-V": {"on_each_member's_sign": {"agree": 3, "disagree": 0}, "on_each_pair's_order": {"agree": 2, "disagree": 0, "too_close_to_tell": 1}, "mean_difference": 6.57, "mean_absolute_difference_as_percent_of_the_mean_size": 8.9, "mean_absolute_difference_in_changes_between_members_as_percent_of_their_mean_size": 35.6}}}, {"quantity": "the saddle point's enthalpy over the separate reactants at 298 K, in kJ/mol", "methods_and_checks": ["Single points, in Gaussian bases, on PBE0-D3(BJ) structures, with shared vibrational and spin–orbit terms. CCSD(T) is in a triple-zeta basis, with MP2's correction to quadruple zeta. A member may never have been made. The check that follows covers only the members that are marked as within it. A check on 9 measured activation energies (of β-hydride elimination from alkyls of B, Al and Ga, and of the decay of SiH4, Si2H6 and GeH4) missed its marks, as only 5 gave a saddle in PBE0. With ωB97M-V added for such saddles, 9 of the same cases give one, and ωB97M-V is off by a mean of 10 kJ/mol (6.3%), and most on Si2H6, whose saddle lies under its products. Its changes between like molecules are 83% off, and too few are clear for a verdict."], "members": [{"member": "Ti(NHtBu)4 (Z = NHtBu, tert-butylamido)", "ωB97M-V": 273.5, "PBE0-D3(BJ)": 257.3, "r²SCAN-D4": 249.8, "ωB97M(2)": 269.2}, {"member": "Ti(NHtBu)(NMe2)3 (Z = NMe2, dimethylamido)", "ωB97M-V": 286.0, "PBE0-D3(BJ)": 275.1, "r²SCAN-D4": 268.2, "ωB97M(2)": 285.3, "CCSD(T)": 284.9}, {"member": "Ti(NHtBu)(OMe)3 (Z = OMe, methoxo)", "ωB97M-V": 289.8, "PBE0-D3(BJ)": 279.5, "r²SCAN-D4": 271.2, "ωB97M(2)": 289.4, "CCSD(T)": 288.3}], "agreement": {"margin": 4.0, "all methods": {"on_each_member's_sign": {"agree": 3, "disagree": 0}, "on_each_pair's_order": {"agree": 2, "disagree": 0, "too_close_to_tell": 1}}, "PBE0-D3(BJ) against ωB97M-V": {"on_each_member's_sign": {"agree": 3, "disagree": 0}, "on_each_pair's_order": {"agree": 2, "disagree": 0, "too_close_to_tell": 1}, "mean_difference": -12.5, "mean_absolute_difference_as_percent_of_the_mean_size": 4.4, "mean_absolute_difference_in_changes_between_members_as_percent_of_their_mean_size": 36.2}, "r²SCAN-D4 against ωB97M-V": {"on_each_member's_sign": {"agree": 3, "disagree": 0}, "on_each_pair's_order": {"agree": 2, "disagree": 0, "too_close_to_tell": 1}, "mean_difference": -20.0, "mean_absolute_difference_as_percent_of_the_mean_size": 7.1, "mean_absolute_difference_in_changes_between_members_as_percent_of_their_mean_size": 36.2}, "ωB97M(2) against ωB97M-V": {"on_each_member's_sign": {"agree": 3, "disagree": 0}, "on_each_pair's_order": {"agree": 2, "disagree": 0, "too_close_to_tell": 1}, "mean_difference": -1.8, "mean_absolute_difference_as_percent_of_the_mean_size": 0.6, "mean_absolute_difference_in_changes_between_members_as_percent_of_their_mean_size": 23.9}, "CCSD(T) against ωB97M-V": {"on_each_member's_sign": {"agree": 2, "disagree": 0}, "on_each_pair's_order": {"agree": 0, "disagree": 0, "too_close_to_tell": 1}, "mean_difference": -1.3, "mean_absolute_difference_as_percent_of_the_mean_size": 0.5, "mean_absolute_difference_in_changes_between_members_as_percent_of_their_mean_size": null}}}]}